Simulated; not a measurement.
{"formula": "Mg6Ni5Rh", "space_group": "Cmmm", "property": "magnetic moments under pressure", "method": {"name": "r²SCAN, from cells of slightly less and more volume with the shape and atoms relaxed, at 0 K", "program": "dft", "known_error": "In our tests of r²SCAN on three strongly magnetic metals, the net moment's fall with pressure was within 12% of the measured one in two of them, but three times too small in YFe₂, and in 29 crystals whose d ln m/d ln V was 1 or more, another meta-GGA found no magnetic order in half, and typically differed by a factor of two in the rest."}, "caution": "The crystal's structure or ground state is in some doubt; see the notes after the results.", "values": {"log_moment_slope_with_log_volume": 10.6, "hydrostatic_bulk_modulus_GPa": 102}, "structure": {"cell": {"a": 4.278, "b": 12.834, "c": 6.051}, "sites": [["Mg", "4k", 0, 0, 0.2483], ["Mg", "8n", 0, 0.3327, 0.2496], ["Ni", "2b", 0.5, 0, 0], ["Ni", "4i", 0, 0.1673, 0], ["Ni", "4j", 0, 0.1676, 0.5], ["Rh", "2c", 0.5, 0, 0.5]], "relaxed_in": "r²SCAN", "starting_structure": "a calculated one from the Alexandria database"}, "ground_state": {"method": "r²SCAN", "program": "dft", "energy_above_hull_meV_per_atom": 53, "magnetic_order": "ferromagnetic", "kind_of_order_is_decided_in_this_method": false}, "notes_on_the_results": {"notes": ["With 2% less and more volume (steps of 0.02 in ln V), and the shape and atoms relaxed, in the same magnetic order, the pressure changes by +2.13 and −1.96 GPa, which is a bulk modulus of 102 GPa. Each 1% of volume changes a by 0.35%, b by 0.35% and c by 0.29%.", "The integral of the spin density's size, which is 0.06 μB per atom, changes by −22.95% when squeezed and by +19.55% when stretched, so d ln m/d ln V is 10.62. The net moment changes by −0.072 and +0.055 μB per formula unit.", "The remaining notes are on the crystal's structure and ground state.", "The magnetic order is undecided, since the lowest states are too close to rank with confidence. DFT often gives a metal weak moments that the real one lacks, so this one's may not be real."]}, "run_times": {"this_property": ["r²SCAN relaxation in a fixed cell, 8 runs (12 atoms, 540 k-points, spin-polarised): from 32 s (1 step) to 80 s (3 steps) on 16 vCPUs (Intel Xeon), summing to 7.0 min."]}}